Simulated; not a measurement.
{"film": "amorphous Ga–Zn oxide (Ga:Zn = 1:5)", "defect": "two H in an oxygen vacancy", "method": "Plane-wave PAW DFT in VASP 6.6.1, with the potentials In_d, Ga_d_GW, Zn, O and H, at 450 eV, in a periodic amorphous cell of about 72 metal atoms, made self-consistent at the one k-point (¼, ¼, ¼). Each run begins with a rough one in PBEsol, which in a charged cell gives a BRMIX warning, as it starts from neutral atoms. Every run is a single point at a structure that r²SCAN relaxed in our DFT code, in a cell that a learned potential had quenched. A defect's structure is a minimum from a search about one site. It needn't be the lowest there, nor its charge the stable one. The cell has one defect for about 100 O, and a uniform background cancels any charge. Its O are matched to the perfect film's by the least movement, which also names any vacant site, and a distance from the defect is from the nearest of that site and its H. r²SCAN and LAK are meta-GGAs, and HSE06 is a screened hybrid. A quadrupole coupling, as NMR sees it, is C_Q = eQV_zz/h, where V_zz is the largest principal value in size of the electric field gradient at the nucleus, with the atoms at rest and no spin. η is that tensor's asymmetry, from 0 to 1, and near 1 the sign of C_Q means little. Q is 2.85783 for ²H, −25.58 for ¹⁷O, 772 for ¹¹⁵In, 107 for ⁷¹Ga and 122 for ⁶⁷Zn, in mb (Pyykkö, Mol. Phys. 116, 1328, 2018), the last good to 8%. The cores are frozen, so their polarisation is left out. The atoms described are any H, any hydroxyl's O, the nearest metal to any H on metal and, where electrons are trapped, the nearby metal or pair of metals whose spheres gain most s electrons in r²SCAN. Beside an H, those must also match the metals that hold the electrons in our DFT code. If that leaves no O or no metal, the most changed one is added, which is that within 4 Å whose 1s level the defect moves most, up or down. In, Ga and Zn count as bonded to O within 2.65, 2.35 and 2.5 Å, and to H within 2.45, 2.2 and 2.25, and H to O within 1.3.", "film's_making": "The film is modelled by 7 cubic, periodic and stoichiometric cells of 150 atoms, with no surface and no hydrogen of their own. A learned potential cooled each from a melt, at 30 K/ps from 1,900 to 700 K, at no pressure. Most compositions were cooled more slowly, but those like this one then tend to crystallise. 1 more of this film's cells was dropped for beginning to crystallise. r²SCAN relaxed the cells to zero pressure, though a cube keeps a shear stress of about 1 GPa, and aged them: it put a vacancy (neutral, and +2) or a proton at each O, or a hydride beside each metal atom, relaxed, undid that and relaxed again, and kept any form that was over 0.04 eV lower with no O–O or metal–metal bond. A wider search can still find lower ones. A sputtered or ALD film isn't made so, and its structure may differ.", "known_errors": "Against PySCF's r²SCAN with all electrons in 11 small molecules, the gradients at In, Ga and Zn were on average 10 to 12% too small with the usual potentials, and 2 to 4% with semicore ones, which free the next s and p shells. With either they were about 4% too small at O, and 3% too large at H. In four cells of amorphous InGaZnO₄, semicore potentials raised In's by 10%, Ga's by 9% and Zn's by 4%. No value here is corrected for that. In five defects' cells with the usual potentials, a cutoff of 600 eV or four k-points moved an element's in r²SCAN by under 1% on average. No larger cell was tried, and no second code has repeated a film.", "lab_check": "Against seven measured couplings of Zn, Ga and O in crystalline oxides and hydroxides, r²SCAN's median miss was 20%, which misses our bar of 15%, LAK's 20% and HSE06's 18%. r²SCAN's were 20 to 26% too small at three Ga, 43% at the one Zn, and up to 17% too large at three O. With semicore potentials, which we tried afterwards, its median miss was 18%. We found none at In or H, or in a film.", "series": "Quadrupole couplings: pairs of H in oxygen vacancies in amorphous Ga–Zn oxide (Ga:Zn = 1:5)", "cell": {"name": "cell 6, site 100", "atoms_with_no_defect": "Ga12 Zn60 O78", "side_Å": 12.24, "film's_density_g/cm³": 5.27}, "charge": "0", "hydrogen_is": "two H on metals", "metals_about_the_vacant_site_in_the_perfect_film": "GaZn3", "atoms_within_4_Å_of_the_defect_or_described_below,_by_their_numbers_in_this_cell,_xyz_in_Å": "the vacant site: 0.13 -0.20 -0.26; H 149: 0.00 0.00 0.00; H 150: 2.43 0.86 -2.70; Zn 51: 1.91 -0.68 -2.66; Ga 3: -1.45 -0.50 -0.59; Zn 38: 3.40 1.09 -4.05; Zn 22: 0.09 1.33 1.11; Zn 30: 1.47 -1.76 0.54; O 145: 2.46 -0.63 -0.56; O 83: 3.46 3.07 -3.49; O 104: 1.77 1.46 -5.21; O 140: 0.41 -0.46 -3.98; O 116: 4.65 -0.75 -2.75; O 139: -1.43 -1.74 -1.91; O 85: -2.41 0.99 -1.02; Ga 9: 0.18 1.38 -4.28; O 148: -2.45 -1.14 0.84; O 130: 1.89 1.30 1.70; Zn 56: 1.58 3.58 -2.88; O 84: -0.01 2.43 -2.84; O 133: 0.06 -3.01 0.60; Zn 61: 4.08 3.23 -1.65; O 120: -0.45 3.07 0.36; O 121: -1.27 1.38 2.60; O 98: 4.61 1.72 -0.47; Zn 14: 3.85 -1.75 -1.26; O 81: 2.34 -2.53 -2.56; Zn 40: -1.36 2.81 -1.46; Zn 55: 3.39 0.60 0.64; Zn 20: 5.70 0.36 -1.62; O 111: 1.82 -1.41 2.65; O 136: 4.98 0.83 -5.18; Zn 43: -2.35 -0.33 2.65; O 108: 3.12 -1.12 -5.59; O 86: 2.35 4.11 -1.13; Zn 25: -1.81 -2.99 1.00; Zn 29: 1.27 -0.52 -5.97; Ga 6: 1.87 0.35 3.26; Zn 63: -1.32 -1.17 -3.73; Zn 67: 5.05 -1.44 -4.49", "about_this_form": ["A wider search in r²SCAN has since found a lower form at this site and charge.", "The film doesn't go back once this defect is undone, so its changes include a lasting rearrangement."], "nuclei": [{"nucleus": "²H of atom 149", "is": "an H on metal", "neighbours_(and_how_many_O_each_metal_has)": "Ga at 1.64 Å (3 O), Zn at 1.74 Å (3 O); nearest O at 2.60 and 2.80 Å", "C_Q_MHz": {"r²SCAN": 0.063, "LAK": 0.065, "HSE06": 0.064}, "η": {"r²SCAN": 0.46, "LAK": 0.47, "HSE06": 0.46}}, {"nucleus": "²H of atom 150", "is": "an H on metal", "neighbours_(and_how_many_O_each_metal_has)": "Zn at 1.63 Å (3 O), Zn at 1.68 Å (3 O); nearest O at 2.56 and 2.61 Å", "C_Q_MHz": {"r²SCAN": 0.052, "LAK": 0.054, "HSE06": 0.053}, "η": {"r²SCAN": 0.73, "LAK": 0.71, "HSE06": 0.76}}, {"nucleus": "¹⁷O of atom 116", "is": "the most changed O within 4 Å", "neighbours_(and_how_many_O_each_metal_has)": "Zn at 1.90 Å (4 O), Zn at 1.92 Å (5 O), Zn at 1.96 Å (4 O)", "from_the_defect_Å": 2.74, "in_the_perfect_film": "Zn at 1.95 Å (4 O), Zn at 1.98 Å (5 O), Zn at 1.98 Å (4 O), Zn at 2.06 Å (5 O)", "moved_from_there_Å": 0.4, "in_the_perfect_film_in_r²SCAN": {"C_Q_MHz": 2.57, "η": 0.35}, "C_Q_MHz": {"r²SCAN": -4.08, "LAK": -3.93, "HSE06": -4.21}, "η": {"r²SCAN": 0.62, "LAK": 0.58, "HSE06": 0.64}}, {"nucleus": "⁷¹Ga of atom 3", "is": "the nearest metal to an H on metal", "neighbours": "O at 1.81, 1.82 and 1.85 Å; H at 1.64 Å; nearest metal Zn at 2.90 Å", "from_the_defect_Å": 1.64, "in_the_perfect_film": "O at 1.81, 1.82, 1.84 and 1.85 Å; nearest metal Zn at 2.85 Å", "moved_from_there_Å": 0.21, "in_the_perfect_film_in_r²SCAN": {"C_Q_MHz": 6.6, "η": 0.47}, "C_Q_MHz": {"r²SCAN": -8.9, "LAK": -9.0, "HSE06": -9.6}, "η": {"r²SCAN": 0.77, "LAK": 0.76, "HSE06": 0.79}}, {"nucleus": "⁶⁷Zn of atom 51", "is": "the nearest metal to an H on metal", "neighbours": "O at 1.90, 2.01 and 2.17 Å; H at 1.63 Å; nearest metal Zn at 2.62 Å", "from_the_defect_Å": 1.63, "in_the_perfect_film": "O at 1.89, 1.96, 2.04 and 2.11 Å; nearest metal Zn at 2.75 Å", "moved_from_there_Å": 0.97, "in_the_perfect_film_in_r²SCAN": {"C_Q_MHz": 41.9, "η": 0.59}, "C_Q_MHz": {"r²SCAN": 38.9, "LAK": 39.9, "HSE06": 39.7}, "η": {"r²SCAN": 0.72, "LAK": 0.71, "HSE06": 0.76}}], "other_atoms_within_4_Å": {"columns": "the atom (and its neighbours), its distance from the defect in Å, C_Q in MHz in the perfect film in r²SCAN, the same here in r²SCAN, LAK and HSE06, and η here in r²SCAN", "rows": ["Zn 38 (3 O and 1 H, was 5 O) 1.68 -16.2 -23.0 -23.7 -24.2 0.34", "Zn 22 (3 O and 1 H, was 4 O) 1.74 15.1 -17.5 -17.5 -18.0 0.37", "Zn 30 (4 O, was 5 O) 2.21 -24.9 -36.8 -37.2 -38.6 0.36", "O 145 (Zn4) 2.39 1.40 -1.17 -1.10 -1.25 0.59", "O 83 (Zn4) 2.56 1.81 -2.18 -2.07 -2.27 0.67", "O 104 (GaZn3) 2.66 -1.95 -2.50 -2.41 -2.62 0.52", "O 140 (GaZn3, was GaZn2) 2.74 3.40 -1.13 -1.09 -1.16 0.63", "O 139 (GaZn2) 2.75 4.20 4.67 4.36 4.86 0.94", "O 85 (GaZn3) 2.80 1.47 2.03 1.83 2.20 0.36", "Ga 9 (4 O) 2.80 -15.1 -18.0 -18.1 -18.9 0.26", "O 148 (GaZn3) 2.83 3.31 3.25 3.06 3.39 0.34", "O 130 (GaZn2) 2.85 4.63 4.72 4.50 4.85 0.19", "Zn 56 (4 O) 2.86 -16.0 17.7 18.0 17.9 0.78", "O 84 (GaZn2) 2.91 5.28 5.22 4.87 5.41 0.60", "O 133 (GaZn2) 2.94 3.38 3.96 3.68 4.13 0.06", "Zn 61 (4 O) 3.07 -11.3 16.2 16.5 16.4 0.75", "O 120 (Zn4) 3.13 1.75 -1.36 -1.36 -1.36 0.84", "O 121 (GaZn3) 3.21 3.11 2.88 2.76 2.97 0.23", "O 98 (GaZn3) 3.23 2.05 1.57 1.44 1.63 0.51", "Zn 14 (4 O) 3.30 -13.0 28.2 28.6 28.7 0.82", "O 81 (Zn4) 3.40 2.40 4.27 4.02 4.44 0.40", "Zn 40 (5 O) 3.45 -11.5 -9.9 -10.2 -10.2 0.89", "Zn 55 (4 O) 3.47 10.4 -9.3 9.5 9.6 1.00", "Zn 20 (4 O) 3.48 -11.0 -14.7 -15.0 -15.3 0.62", "O 111 (GaZn3) 3.51 1.92 2.19 2.04 2.29 0.35", "O 136 (Zn4) 3.55 -3.12 3.48 3.33 3.55 0.55", "Zn 43 (4 O) 3.56 18.3 17.1 17.5 17.5 0.52", "O 108 (Zn4, was Zn5) 3.57 3.64 -3.01 -2.89 -3.10 0.84", "O 86 (Zn4) 3.61 -1.82 -1.54 -1.36 -1.66 0.98", "Zn 25 (4 O) 3.63 24.9 25.1 25.7 25.6 0.23", "Zn 29 (5 O, was 4 O) 3.73 34.7 15.2 15.6 15.5 0.80", "Ga 6 (4 O) 3.77 17.2 16.2 16.1 16.9 0.46", "Zn 63 (4 O) 3.89 20.8 23.1 23.5 23.5 0.32", "Zn 67 (5 O) 3.92 24.8 -20.6 -21.0 -21.5 0.50"]}, "run_times": ["r²SCAN ground state, with core levels and field gradients, in VASP, 2 runs (150 to 151 atoms): 284 to 452 s each on 16 vCPUs (AMD EPYC, Intel Xeon).", "LAK ground state, with core levels and field gradients, in VASP (151 atoms): 477 s on 16 vCPUs (AMD EPYC).", "HSE06 ground state, with core levels and field gradients, in VASP (151 atoms): 2,449 s on 16 vCPUs (AMD EPYC)."]}